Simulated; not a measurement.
{"formula": "Ta4CrSi3", "space_group": "I4/mcm", "property": "orbital make-up of the electronic states", "method": {"name": "r²SCAN, with Löwdin's projections of the states", "program": "our DFT code", "known_error": "In our tests on 61 crystals, our DFT code and VASP agreed within 0.05 eV on a centre and 1 point on a share nine times in ten, but another choice of orbitals often changes a share by 10 to 60% of itself, and typically moves a centre by 0.1 eV, or by 0.3 for an early metal's d and 0.7 for a metal's p."}, "notes": ["Our DFT code projects the states on free atoms' orbitals, made orthogonal by Löwdin's method, and our own script averages over energy, so counts and shares are approximate.", "A shell's centre is the mean energy of the middle 80% of its filled states, over all its element's atoms, and its marks are the means around their 10% and 90% points. Its count includes its share of the bonds, so a formally empty shell has one too.", "Energies are from the Fermi level, and states are counted down to −17 eV. A shell may have gaps between its marks, so its centre is a mean and needn't be a level. Weight in a distant band can pull a mark far out, and the centre too.", "Densities of states are of both spins, and are converged to about 5%, except beside narrow peaks and in dips. Those at the Fermi level are averaged over about 0.1 eV, so beside a steep edge they take in its tail.", "The rest of the states lies in shells that aren't named, such as most elements' outer s, or in no orbital, as between the atoms. Most metals' empty p shells aren't projected on, so their neighbours' counts and shares take in part of that weight.", "These states are calculated without spin–orbit coupling, which would split Ta 5d.", "The remaining notes are on the crystal's structure and ground state.", "r²SCAN puts the magnetic metals Cr, Fe and Co too low in energy beside many of their compounds, so one that has been made can seem unstable, most of all where that element is among its competing phases.", "r²SCAN can give a metal moments that are too large, or that the real one lacks, and can choose the wrong order."], "structure": {"cell": {"a": 9.91, "c": 4.92}, "sites": [["Ta", "16k", 0.08, 0.2183, 0], ["Cr", "4b", 0, 0.5, 0.25], ["Si", "4a", 0, 0, 0.25], ["Si", "8h", 0.1576, 0.6576, 0]], "relaxed_in": "r²SCAN", "starting_structure": "a guess, made by putting other elements into a known structure and scaling its cell"}, "values": {"filled_shells": {"Ta 5d": {"electrons_per_atom": 4.2, "centre_eV": -2.78, "lower_mark_eV": -6.7, "upper_mark_eV": -0.6}, "Cr 3d": {"electrons_per_atom": 5.1, "centre_eV": -2.39, "lower_mark_eV": -4.5, "upper_mark_eV": -0.7}, "Si 3p": {"electrons_per_atom": 2.9, "centre_eV": -4.18, "lower_mark_eV": -7.2, "upper_mark_eV": -1.9}}, "states_at_the_fermi_level_per_eV_per_atom": 0.45, "mean_states_per_eV_per_atom_in_ranges_from_the_fermi_level": {"−1.5 to 0 eV": 0.54, "−0.3 to 0 eV": 0.4, "0 to 0.3 eV": 0.45, "0 to 1.5 eV": 0.55}, "shares_at_the_fermi_level_percent": {"Ta 5d": 63, "Cr 3d": 17, "Si 3p": 10, "the rest": 10}, "states_at_the_fermi_level_per_eV_per_atom_of_its_element": {"Ta 5d": 0.56, "Cr 3d": 0.61, "Si 3p": 0.12}}, "ground_state": {"method": "r²SCAN", "program": "our DFT code", "energy_above_hull_meV_per_atom": 22, "magnetic_order": "antiferromagnetic"}, "notes_on_the_results": {"notes": ["Within 1.5 eV of the Fermi level the density of states, per eV and atom and averaged over about 0.1 eV, is highest (0.74) at the lower end of that range. Within 1.5 eV of the Fermi level it is lowest (0.36) at +0.30 eV."]}, "run_times": {"this_property": ["Our DFT code, r²SCAN single point with density of states (32 atoms, 112 k-points, 686-point k-mesh for the density of states, spin-polarised): 3.1 min on 16 vCPUs (AMD EPYC)."]}}